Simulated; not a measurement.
{"formula": "Zr3O3N2", "space_group": "Cm", "property": "point defect", "of": {"defect": "Ce on Zr's site", "site": ["Zr", "2a", 0, 0, 0]}, "method": {"name": "r²SCAN supercell at one k-point, searched from several starting structures in PBEsol, corrected for its size, and set against HSE06's band edges", "program": "VASP 6.6.1, with our DFT code for the band edges and the permittivity, and pydefect 0.10.1 for the correction", "known_error": "Levels of a 4f shell weren't checked against measurement, but in r²SCAN Eu's lay 1.1 and 2.9 eV nearer the valence band, in two crystals, than an empirical model of spectra puts them; formation energies were 0.5 eV off for Schottky and Frenkel pairs, nearly all in halides, and a like calculation of neutral oxygen vacancies was 0.8 eV off."}, "notes": ["Each charge's spin was chosen at a k-point that splits degenerate levels, and in PBEsol unless another came close there, so a higher one may be the true one. An electron that might trap itself beside it wasn't sought. Only the nearest neighbours are listed, so longer bonds may be left out.", "The remaining notes are on the crystal's structure and ground state.", "The gap in r²SCAN is typically 20 to 30% too narrow, by our tests."], "caution": "Some of these results are doubtful; see the notes after them.", "values": {"stable_charges": null, "transition_levels": null, "formation_energy_with_fermi_level_at_valence_band_top_eV": null, "formation_energy_with_fermi_level_in_mid_gap_eV": null}, "structure": {"cell": {"a": 10.599, "b": 4.053, "c": 10.655, "beta": 90.39}, "sites": [["Zr", "2a", 0, 0, 0], ["Zr", "2a", 0.0025, 0, 0.3707], ["Zr", "2a", 0.0473, 0, 0.6823], ["Zr", "2a", 0.665, 0, 0.1903], ["Zr", "2a", 0.7147, 0, 0.4939], ["Zr", "2a", 0.7173, 0, 0.8711], ["O", "2a", 0.5504, 0, 0.0058], ["O", "2a", 0.6104, 0, 0.6866], ["O", "2a", 0.8093, 0, 0.046], ["O", "2a", 0.8124, 0, 0.3187], ["O", "2a", 0.8975, 0, 0.8155], ["O", "2a", 0.9018, 0, 0.5503], ["N", "2a", 0.0934, 0, 0.1785], ["N", "2a", 0.1531, 0, 0.8607], ["N", "2a", 0.1578, 0, 0.516], ["N", "2a", 0.5596, 0, 0.3595]], "relaxed_in": "r²SCAN", "starting_structure": "a calculated one from the Materials Project"}, "ground_state": {"method": "r²SCAN", "program": "our DFT code", "energy_above_hull_meV_per_atom": 3, "magnetic_order": "none"}, "notes_on_the_results": {"notes": ["Charges from +2 to −4 were calculated, in a supercell of 80 atoms whose images lie 10.6 Å apart. There, at one mean-value k-point, away from Γ, VASP relaxed 27 defect structures with PBEsol, and then, with r²SCAN, the best at each charge that the defect held. A relaxation stops, often at its first step in the second functional, once it is predicted to gain under 4 meV more in the first or 8 meV in the second, and that gain is counted. One that runs out of steps may have up to 50 meV left. The size correction (after Kumagai and Oba) uses a static permittivity of 13 to 25 by axis. Of three sites it is on the one that is lowest at a charge of 0, by 0.07 and 0.12 eV in PBEsol. Its other charges were started only there, and on another site its levels may differ. Of the six sites that Zr has, only three were calculated.", "The band edges are HSE06's, by our DFT code, 3.9 eV apart. Aligned by the mean electrostatic potential, HSE06's valence-band top lies 0.50 eV below r²SCAN's, and its conduction-band bottom 0.30 eV above r²SCAN's, whose gap is 3.08 eV with the supercell's settings. Unless it is said below, a deep level stays put while those edges move, so its depth changes by that edge's shift.", "The defect's levels aren't settled, since at a charge of −3 a run didn't finish or didn't settle.", "The study goes on without counting those runs of the defect, so none of the numbers below is settled. That leaves no calculated state at a charge of −3, though one there may be stable. It may lie far lower, so any formation energy below may be far too high, and any charge beyond those that were calculated is a guess. As the Fermi level rises through the gap, the defect's charge goes from 0 to −1. (0/−1) lies 2.67 eV above the valence-band top and 1.20 eV below the conduction-band bottom.", "At a charge of 0, it has 4 O at 2.17 to 2.32 Å and 2 N at 2.26 to 2.32 Å, where Zr had 4 O at 2.08 to 2.24 Å and 2 N at 2.14 to 2.21 Å. At a charge of −1, with one unpaired electron and 93% of the atoms' spin on one Ce, it has 4 O at 2.22 to 2.42 Å and 2 N at 2.38 to 2.48 Å, where Zr had 4 O at 2.08 to 2.24 Å and 2 N at 2.14 to 2.21 Å.", "Formation energy, not settled: 1.13 eV with the Fermi level in mid-gap (1.13 eV at the valence-band top and −0.08 eV at the conduction-band bottom), under the conditions of growth that favour the defect most, with chemical potentials, counted from the elements at 0 K, of −3.25 eV for Ce and −2.90 eV for Zr, in equilibrium with N₂ gas at 1000 K and 1 bar, solid ZrO₂ from the Materials Project, solid Zr₂ON₂ from the Materials Project and solid Ce₂Zr₂O₇ from the Materials Project. Where the energy is below zero, the defect would form until it had moved the Fermi level. These energies put the crystal 3 meV per atom above its competing phases of other formulas, which is within the functional's error, so it is taken as level with them, which narrows the chemical potentials' range or fixes them.", "At a charge of −1 the defect can capture a hole from the valence-band top, which frees 2.67 eV. Its luminescence isn't settled, since its levels aren't, so these numbers are only for information. The atoms then move, by 1.4 amu^½ Å in mass-weighted distance, and give 0.82 eV to phonons, so the emission peaks at 1.85 eV. Of that relaxation, 0.24 eV is the correction for the cell's size, mostly for the ions' polarisation beyond it. The motion and its forces are only those within the cell. By the forces that set off that motion, the phonons' mean energy is 74 meV, and so the Huang–Rhys factor is 11. That makes the band 0.58 eV wide at half its height in the cold, and 0.61 eV at 300 K. The two states' parabolas cross 1.0 eV up, which is the classical barrier to capture without light. Any error in HSE06's gap passes into these energies.", "At a charge of −3 at least one starting structure didn't settle, or rearranged the whole cell, and is left out. Where Ce has a partly filled d or f shell, its levels are less sure, since r²SCAN misplaces such a shell. At a charge of −2 a state with two unpaired electrons lay lowest in PBEsol, but had some of its charge in a band. So the one that was kept, with no unpaired electrons, may be an excited state, and that charge more stable than it seems. Spin–orbit coupling is left out, though it is strong in the f shell of Ce.", "These further numbers aren't settled. At a charge of +1 the search for a trapped hole found one that is bound by 0.25 eV, but only 22% of it lies on its leading atom. The distortion that traps the hole costs 0.37 eV, so that its light would peak at 3.26 eV."]}, "run_times": {"this_property": ["Our DFT code, r²SCAN single point (16 atoms, 48 k-points): 8 s on 4 vCPUs (AMD EPYC).", "Our DFT code, HSE06 single point with band energies (16 atoms, 24 k-points, bands at 4 k-points): 72 s on 16 vCPUs (AMD EPYC).", "Our DFT code, r²SCAN single point with band energies (16 atoms, 98 k-points, bands at 4 k-points): 15 s on 4 vCPUs (AMD EPYC).", "Our DFT code, r²SCAN DFPT Γ-point phonons, permittivity and Born charges with their ground state (16 atoms, 48 k-points, further k-points of its own for the field's response): 48 s on 16 vCPUs (AMD EPYC).", "pydefect, finite-size charge corrections, 34 runs: 2 to 5 s each on 4 vCPUs, summing to 97 s.", "Its runs, timed or not, include those on the perfect crystal, and any on an element, but not those behind its hull of competing phases."]}}